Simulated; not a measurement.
{"formula": "CdInBr3", "space_group": "Pnma", "property": "refractive index and optical absorption", "method": {"name": "r²SCAN+rVV10 by independent particles, moved to HSE06's gap, without excitons, local fields, phonons or spin–orbit coupling", "program": "dft", "known_error": "In our tests on 54 crystals with direct gaps over 1.2 eV, it missed the refractive index measured below the gap by 3% on average, while Abbe numbers were about a quarter too high, and absorption near the edge was often only half the measured."}, "notes": ["The onsets share the error of HSE06's gap. In our tests on 31 oxides and halides of Zn, Cd, Ga, In, Ge, Sn or Sb, HSE06's gap was nearly always narrower than the measured one, by 0.55 eV on average.", "Coordinates of k are in the reciprocal axes of the conventional cell.", "The remaining notes are on the crystal's structure and ground state.", "The gap of a halide in r²SCAN+rVV10 is typically 25 to 35% too narrow, by our tests."], "values": {"refractive_index_at_long_wavelengths": 2.23, "electronic_permittivity": 4.96, "refractive_index_at_589_nm": 2.36, "refractive_index_at_589_nm_by_polarisation": {"along a": 2.35, "along b": 2.37, "along c": 2.34}, "birefringence_at_long_wavelengths": 0.007, "birefringence_at_589_nm": 0.027, "abbe_number": 12, "onset_of_direct_absorption_at_1_per_μm_eV": 3.12, "onset_above_band_gap_eV": 0.45, "onset_of_direct_absorption_at_10_per_μm_eV": 3.73, "direct_absorption_at_589_nm_per_μm": 0, "efficiency_of_an_ideal_solar_cell_0.5_μm_thick_by_direct_absorption_percent": 3.5}, "structure": {"cell": {"a": 9.42, "b": 4.086, "c": 15.302}, "sites": [["Cd", "4c", 0.167, 0.25, 0.0558], ["In", "4c", 0.4547, 0.25, 0.8236], ["Br", "4c", 0.0237, 0.25, 0.8941], ["Br", "4c", 0.1639, 0.25, 0.4932], ["Br", "4c", 0.2893, 0.25, 0.2148]], "relaxed_in": "r²SCAN+rVV10", "starting_structure": "a calculated one from the Materials Project"}, "ground_state": {"method": "r²SCAN+rVV10", "program": "dft", "energy_above_hull_meV_per_atom": 0, "magnetic_order": "none"}, "notes_on_the_results": {"notes": ["Every transition is moved up by 0.46 eV, which makes the least direct gap 2.91 eV, as in HSE06. The band gap in HSE06 is 2.67 eV, and without phonons nothing is absorbed between the two.", "The transition across r²SCAN+rVV10's least direct gap, at the zone-boundary point k = (0, 0, 0.5), is weak: its Kane energy 2|p|²/m is 0.09 eV, as a mean over polarisations (0.18 along a, 0.00 along b and 0.08 along c). Several states lie at each end, and the Kane energy is summed over those at one end. The first transition at that point whose mean Kane energy is 1 eV or more lies 0.96 eV higher.", "Some polarisation reaches 1 per μm at 3.04 eV, and at 3.52 eV all of them do, a spread of 0.48 eV. By axis, it is first reached at 3.04 eV along a, 3.12 eV along b and 3.52 eV along c.", "Up to 10 eV, the mean ε₂, smoothed, has a peak of 7.7 at 5.9 eV.", "Sunlight (AM1.5G) offers 4.3 mA/cm² above the band gap of 2.67 eV, of which a film 500 nm thick on a mirror, with no reflection at its front, absorbs 1.6 by direct transitions. With only the radiative loss of a perfect absorber with that gap, a film's efficiency would be 3.5%."]}, "run_times": {"this_property": ["HSE06 single point with band energies (20 atoms, 24 k-points, bands at 4 k-points): 43 s on 32 vCPUs (AMD EPYC).", "r²SCAN+rVV10 single point with independent-particle optics, 2 runs (20 atoms, 36 k-points): 66 s (1 k-point for the optics, 38 empty bands) and 15 min (104 empty bands) on 4 vCPUs (AMD EPYC).", "Together these used 87 vCPU-minutes."]}}